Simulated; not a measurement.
{"material": "amorphous HfSiO₄ on Si", "family": "amorphous insulators on silicon, germanium and other cubic channels", "design": {"channel": "Si", "host": "Hf", "guest": "Si", "share": 0.5, "nitrogen": 0}, "what": "one periodic stack of amorphous HfSiO₄ and Si(001), with two interfaces", "formula": "Hf20O96Si108", "method": "A stack is periodic, with two abrupt interfaces on Si(001), and has no native oxide, interlayer, hydrogen or fixed charge. The insulator has just enough extra anions to take the electrons of the faces' cut bonds. The insulator was melted and quenched between the faces by the learned potential PET-MAD, with every mass set to 25 u, under restraints that keep the channel whole, its back bonds free of anions, the anions apart and the film unpolarised. Then r²SCAN relaxed it for up to about eight steps at one k-point, with the channel's inner planes held, and lined up the two sides by the potentials at their atoms. The insulator's edges are medians over 6 cells of the glass alone, which PET-MAD quenched and r²SCAN relaxed. They are from PBE0 with 1/ε∞ of exact exchange, in one snapshot of PET-MAD's zero-point and 300 K vibrations. The channel's edges are HSE06's at r²SCAN's lattice, with the valence edge raised as spin–orbit coupling raises r²SCAN's. The code is our DFT code, but for the channel's lattice and spin–orbit shift and the glass's ε∞, which are VASP's.", "check_against_measurements": {"summary": "This method failed its check, against internal photoemission from one group on 12 channels and photoemission from seven groups on silicon. Between channels, a change in the insulator's conduction edge over the channel's valence edge was 0.68 eV off (root mean square), where 0.5 was allowed and predicting no change gives 0.70. A change of insulator was 0.69 eV off for electrons, against 0.64, and 0.87 for holes, against 0.92. Without silica, both were about twice as far off as predicting no change. Against internal photoemission, the conduction edges of insulators other than silica lay 0.5 eV too low on silicon, on average, and 0.5 eV too high on germanium. Barriers for holes were 0.7 eV too high on average, and Al₂O₃'s and HfO₂'s on silicon 0.9 to 2.3 eV too high. Nine of the alloy channels weren't compared, SiGe among them. The channel's gap, which the barrier for electrons subtracts, is unchecked, as are the density, the permittivity and the bonds.", "properties": {}}, "caveats": ["The potential feels no long-range field, and it sets where the ions near the interface end up, and so the interface's dipole. Melting eight pairs again in r²SCAN moved their mean barriers by up to 0.7 eV, and the standard errors leave that out.", "A stack has a gap if r²SCAN gives it over 0.3 eV at its one k-point. The others are averaged in, and the mean is unsound if they are the majority.", "By our own rule, a cell is partly crystallised if its cations' strongest Bragg peak is over half a perfect crystal's. Glassy ones have 0.15 to 0.4 of it, and some lie between.", "The hybrid's gaps of these glasses can miss those of real films by about 2 eV either way. Silica's is 9.9 eV against a measured 8.9 (Afanas'ev and Stesmans, 2000)."], "against_photoemission": "This very pair wasn't compared. In the check's Si₀.₆Hf₀.₄O₂ on Si, the insulator's conduction edge over the channel's valence edge is 0.28 eV above one group's measured value, and the barrier for holes is 1.22 eV above one group's measured value. This design may miss by another amount.", "this_stack": {"electron_barrier_ev": 2.283, "hole_barrier_ev": 4.16, "r2scan_gap_at_one_k_point_ev": 1.176}, "mean_of_all_stacks": {"electron_barrier_ev": 2.075, "hole_barrier_ev": 4.368, "percent_with_a_gap": 100.0}, "partly_crystallised": false, "strongest_bragg_peak_of_the_cations": 0.151, "mean_atom_of_the_channel_faces": {"bonds_to_insulator_anions": 2.0, "bonds_to_insulator_cations": 0.0, "bonds_along_the_face": 0.0, "share_with_under_four_bonds": 0.0}, "largest_force_left_ev_angstrom": 0.157, "quench_ps": 13.8, "structure_from_learned_potential": {"lattice_angstrom": [[10.88, 0.0, 0.0], [0.0, 10.88, 0.0], [0.0, 0.0, 32.168]], "sites_fractional": [["Si", 0.0363, 0.0304, 0.4196], ["Si", 0.2292, 0.244, 0.4152], ["Si", 0.9926, 0.4741, 0.4205], ["Si", 0.2713, 0.7764, 0.4276], ["Si", 0.4806, 0.9874, 0.4249], ["Si", 0.783, 0.272, 0.4255], ["Si", 0.5471, 0.5299, 0.4248], ["Si", 0.7471, 0.7449, 0.427], ["Si", 0.1204, 0.3752, 0.3728], ["Si", 0.3821, 0.1314, 0.381], ["Si", 0.1352, 0.8777, 0.3806], ["Si", 0.3801, 0.6251, 0.3868], ["Si", 0.6397, 0.3801, 0.3822], ["Si", 0.8806, 0.1283, 0.3812], ["Si", 0.6317, 0.8822, 0.3845], ["Si", 0.884, 0.6307, 0.3841], ["Si", 0.996, 0.2474, 0.3351], ["Si", 0.2565, 0.0047, 0.338], ["Si", 0.0047, 0.7536, 0.3397], ["Si", 0.2571, 0.5063, 0.3392], ["Si", 0.5074, 0.257, 0.3397], ["Si", 0.7523, 0.0029, 0.3398], ["Si", 0.502, 0.7527, 0.3413], ["Si", 0.7587, 0.5064, 0.339], ["Si", 0.125, 0.125, 0.2959], ["Si", 0.375, 0.375, 0.2959], ["Si", 0.125, 0.625, 0.2959], ["Si", 0.375, 0.875, 0.2959], ["Si", 0.625, 0.125, 0.2959], ["Si", 0.875, 0.375, 0.2959], ["Si", 0.625, 0.625, 0.2959], ["Si", 0.875, 0.875, 0.2959], ["Si", 0.0, 0.0, 0.2537], ["Si", 0.25, 0.25, 0.2537], ["Si", 0.0, 0.5, 0.2537], ["Si", 0.25, 0.75, 0.2537], ["Si", 0.5, 0.0, 0.2537], ["Si", 0.75, 0.25, 0.2537], ["Si", 0.5, 0.5, 0.2537], ["Si", 0.75, 0.75, 0.2537], ["Si", 0.125, 0.375, 0.2114], ["Si", 0.375, 0.125, 0.2114], ["Si", 0.125, 0.875, 0.2114], ["Si", 0.375, 0.625, 0.2114], ["Si", 0.625, 0.375, 0.2114], ["Si", 0.875, 0.125, 0.2114], ["Si", 0.625, 0.875, 0.2114], ["Si", 0.875, 0.625, 0.2114], ["Si", 0.0, 0.25, 0.1691], ["Si", 0.25, 0.0, 0.1691], ["Si", 0.0, 0.75, 0.1691], ["Si", 0.25, 0.5, 0.1691], ["Si", 0.5, 0.25, 0.1691], ["Si", 0.75, 0.0, 0.1691], ["Si", 0.5, 0.75, 0.1691], ["Si", 0.75, 0.5, 0.1691], ["Si", 0.125, 0.125, 0.1268], ["Si", 0.375, 0.375, 0.1268], ["Si", 0.125, 0.625, 0.1268], ["Si", 0.375, 0.875, 0.1268], ["Si", 0.625, 0.125, 0.1268], ["Si", 0.875, 0.375, 0.1268], ["Si", 0.625, 0.625, 0.1268], ["Si", 0.875, 0.875, 0.1268], ["Si", 0.9972, 0.0017, 0.0843], ["Si", 0.2508, 0.2505, 0.0844], ["Si", 0.0017, 0.4965, 0.0838], ["Si", 0.2507, 0.7481, 0.0833], ["Si", 0.5056, 0.9953, 0.0875], ["Si", 0.7485, 0.2488, 0.0843], ["Si", 0.4994, 0.4995, 0.0816], ["Si", 0.7474, 0.7492, 0.0843], ["Si", 0.1295, 0.371, 0.0396], ["Si", 0.3819, 0.1195, 0.0479], ["Si", 0.1193, 0.8755, 0.0426], ["Si", 0.3776, 0.6267, 0.0375], ["Si", 0.6205, 0.3654, 0.04], ["Si", 0.8698, 0.1214, 0.0414], ["Si", 0.625, 0.877, 0.0427], ["Si", 0.8609, 0.6135, 0.0432], ["Si", 0.9784, 0.2632, 0.0009], ["Si", 0.2712, 0.9862, 0.0067], ["Si", 0.0032, 0.7272, 0.0067], ["Si", 0.2294, 0.5208, 0.9961], ["Si", 0.5159, 0.2129, 0.0004], ["Si", 0.7293, 0.0132, 0.9974], ["Si", 0.4786, 0.7854, 0.9989], ["Si", 0.7639, 0.464, 0.9973], ["Hf", 0.8899, 0.8726, 0.9125], ["Si", 0.1845, 0.4236, 0.4839], ["O", 0.4382, 0.8405, 0.8589], ["O", 0.7571, 0.3989, 0.6013], ["O", 0.7586, 0.6663, 0.7654], ["O", 0.2324, 0.0718, 0.9663], ["Si", 0.5519, 0.9102, 0.671], ["Hf", 0.6433, 0.2651, 0.6802], ["O", 0.8144, 0.7603, 0.58], ["Hf", 0.0628, 0.6019, 0.9264], ["Hf", 0.3418, 0.1791, 0.9111], ["O", 0.9359, 0.4939, 0.9069], ["Si", 0.2515, 0.633, 0.613], ["Hf", 0.4361, 0.3905, 0.515], ["O", 0.6862, 0.2077, 0.5499], ["O", 0.5313, 0.7761, 0.6907], ["O", 0.7985, 0.1686, 0.6599], ["O", 0.9874, 0.9726, 0.463], ["O", 0.9277, 0.2626, 0.743], ["Si", 0.5932, 0.3727, 0.8231], ["O", 0.7036, 0.1741, 0.7381], ["O", 0.1522, 0.6428, 0.6553], ["Si", 0.6471, 0.6282, 0.7944], ["Si", 0.8956, 0.9033, 0.4949], ["Hf", 0.9921, 0.7719, 0.5896], ["O", 0.4629, 0.9387, 0.6315], ["O", 0.2342, 0.5136, 0.9451], ["O", 0.6426, 0.641, 0.4385], ["Hf", 0.5845, 0.7497, 0.8959], ["O", 0.5054, 0.0371, 0.472], ["Si", 0.2121, 0.0465, 0.7651], ["Si", 0.5223, 0.9709, 0.8536], ["O", 0.0107, 0.7372, 0.883], ["O", 0.1892, 0.8057, 0.8312], ["O", 0.8865, 0.3776, 0.4371], ["O", 0.9948, 0.8358, 0.5267], ["O", 0.5776, 0.2382, 0.8041], ["O", 0.8806, 0.3714, 0.9883], ["O", 0.099, 0.0421, 0.7982], ["Hf", 0.3409, 0.5075, 0.8749], ["O", 0.3144, 0.3373, 0.889], ["Si", 0.035, 0.26, 0.5456], ["O", 0.1704, 0.5907, 0.8736], ["O", 0.0405, 0.0905, 0.6448], ["O", 0.4229, 0.5299, 0.7121], ["O", 0.2714, 0.3433, 0.4514], ["Hf", 0.9383, 0.7067, 0.7621], ["Hf", 0.5293, 0.116, 0.7613], ["O", 0.161, 0.1293, 0.7242], ["O", 0.7819, 0.9511, 0.956], ["O", 0.96, 0.5856, 0.6131], ["O", 0.1709, 0.1262, 0.8959], ["Hf", 0.0868, 0.4458, 0.6303], ["O", 0.764, 0.7156, 0.9088], ["O", 0.9338, 0.9698, 0.862], ["O", 0.5869, 0.8111, 0.5786], ["Hf", 0.2111, 0.8475, 0.5293], ["O", 0.9115, 0.9798, 0.5955], ["O", 0.1181, 0.3186, 0.5103], ["O", 0.3884, 0.6641, 0.6285], ["O", 0.168, 0.6945, 0.5755], ["O", 0.6161, 0.4769, 0.784], ["O", 0.0292, 0.3454, 0.5857], ["O", 0.6804, 0.6517, 0.6353], ["O", 0.4789, 0.2517, 0.7131], ["Si", 0.0513, 0.0368, 0.597], ["O", 0.698, 0.8926, 0.6459], ["O", 0.9084, 0.0441, 0.7166], ["O", 0.6247, 0.1171, 0.9859], ["O", 0.5203, 0.9772, 0.8026], ["Hf", 0.0103, 0.2232, 0.6904], ["O", 0.7078, 0.498, 0.9522], ["O", 0.1339, 0.9166, 0.5888], ["O", 0.3363, 0.1404, 0.7689], ["Hf", 0.4113, 0.511, 0.7735], ["O", 0.1069, 0.6174, 0.994], ["O", 0.2484, 0.4866, 0.6059], ["O", 0.2829, 0.9155, 0.7626], ["O", 0.2848, 0.0013, 0.5086], ["O", 0.542, 0.7666, 0.9547], ["Hf", 0.861, 0.0003, 0.6568], ["O", 0.0936, 0.1323, 0.5622], ["Si", 0.7806, 0.16, 0.5145], ["Si", 0.4692, 0.9015, 0.582], ["Hf", 0.7631, 0.5291, 0.8949], ["Hf", 0.5144, 0.6098, 0.6688], ["O", 0.487, 0.024, 0.5543], ["Hf", 0.2945, 0.2717, 0.7209], ["Si", 0.9619, 0.9901, 0.8135], ["O", 0.9071, 0.2301, 0.5237], ["O", 0.3834, 0.8753, 0.4299], ["Si", 0.1003, 0.6959, 0.8442], ["O", 0.1667, 0.325, 0.6763], ["O", 0.6567, 0.4491, 0.6791], ["O", 0.4546, 0.084, 0.8756], ["O", 0.4523, 0.4235, 0.8306], ["O", 0.084, 0.5086, 0.4598], ["O", 0.4035, 0.2161, 0.514], ["O", 0.3647, 0.881, 0.9891], ["Si", 0.8452, 0.1414, 0.751], ["O", 0.6715, 0.639, 0.8439], ["O", 0.0804, 0.762, 0.7252], ["Si", 0.4171, 0.0694, 0.5122], ["O", 0.921, 0.6227, 0.6955], ["O", 0.5463, 0.4049, 0.5622], ["O", 0.2209, 0.759, 0.4746], ["O", 0.645, 0.9211, 0.8756], ["O", 0.2761, 0.3932, 0.762], ["O", 0.8047, 0.0108, 0.5133], ["Si", 0.1026, 0.0864, 0.9377], ["Si", 0.6457, 0.3135, 0.584], ["O", 0.5132, 0.689, 0.7819], ["O", 0.4353, 0.2448, 0.9602], ["O", 0.5574, 0.0156, 0.7049], ["O", 0.7349, 0.2075, 0.4685], ["O", 0.3135, 0.6132, 0.8119], ["O", 0.689, 0.3925, 0.86], ["O", 0.0294, 0.9619, 0.9406], ["O", 0.4784, 0.597, 0.8964], ["O", 0.5208, 0.4559, 0.4671], ["O", 0.0286, 0.2022, 0.958], ["O", 0.8576, 0.0885, 0.7971], ["O", 0.3607, 0.8235, 0.5619], ["O", 0.9326, 0.8637, 0.7889], ["O", 0.9614, 0.7398, 0.958], ["Hf", 0.8136, 0.51, 0.6462], ["O", 0.9776, 0.8217, 0.6522], ["Si", 0.698, 0.7771, 0.6081], ["O", 0.1348, 0.1379, 0.433], ["Si", 0.0366, 0.7109, 0.6813], ["O", 0.2846, 0.4923, 0.5121], ["O", 0.8115, 0.8045, 0.4688], ["Hf", 0.3536, 0.7976, 0.8043], ["O", 0.0246, 0.6268, 0.808], ["O", 0.9378, 0.3821, 0.6659], ["O", 0.5797, 0.2469, 0.6238]]}, "structure_after_r2scan": {"lattice_angstrom": [[10.88, 0.0, 0.0], [0.0, 10.88, 0.0], [0.0, 0.0, 32.168]], "sites_fractional": [["Si", 0.0285, 0.0297, 0.4189], ["Si", 0.2213, 0.2418, 0.4155], ["Si", 0.9815, 0.4718, 0.419], ["Si", 0.2636, 0.7743, 0.4267], ["Si", 0.4731, 0.9831, 0.4257], ["Si", 0.7733, 0.2716, 0.4229], ["Si", 0.538, 0.5281, 0.4223], ["Si", 0.7362, 0.7407, 0.4248], ["Si", 0.1154, 0.3744, 0.3729], ["Si", 0.3778, 0.1307, 0.3824], ["Si", 0.1297, 0.878, 0.3806], ["Si", 0.3732, 0.6248, 0.3859], ["Si", 0.6329, 0.3801, 0.3805], ["Si", 0.8744, 0.1273, 0.3805], ["Si", 0.6243, 0.8817, 0.384], ["Si", 0.8782, 0.6304, 0.3833], ["Si", 0.9936, 0.245, 0.3348], ["Si", 0.2543, 0.0036, 0.3383], ["Si", 0.0022, 0.7522, 0.3392], ["Si", 0.2537, 0.5038, 0.3387], ["Si", 0.5034, 0.2535, 0.3393], ["Si", 0.749, 0.9999, 0.3392], ["Si", 0.4983, 0.7512, 0.3406], ["Si", 0.7563, 0.5044, 0.3382], ["Si", 0.125, 0.125, 0.2959], ["Si", 0.375, 0.375, 0.2959], ["Si", 0.125, 0.625, 0.2959], ["Si", 0.375, 0.875, 0.2959], ["Si", 0.625, 0.125, 0.2959], ["Si", 0.875, 0.375, 0.2959], ["Si", 0.625, 0.625, 0.2959], ["Si", 0.875, 0.875, 0.2959], ["Si", 0.0, 0.0, 0.2537], ["Si", 0.25, 0.25, 0.2537], ["Si", 0.0, 0.5, 0.2537], ["Si", 0.25, 0.75, 0.2537], ["Si", 0.5, 0.0, 0.2537], ["Si", 0.75, 0.25, 0.2537], ["Si", 0.5, 0.5, 0.2537], ["Si", 0.75, 0.75, 0.2537], ["Si", 0.125, 0.375, 0.2114], ["Si", 0.375, 0.125, 0.2114], ["Si", 0.125, 0.875, 0.2114], ["Si", 0.375, 0.625, 0.2114], ["Si", 0.625, 0.375, 0.2114], ["Si", 0.875, 0.125, 0.2114], ["Si", 0.625, 0.875, 0.2114], ["Si", 0.875, 0.625, 0.2114], ["Si", 0.0, 0.25, 0.1691], ["Si", 0.25, 0.0, 0.1691], ["Si", 0.0, 0.75, 0.1691], ["Si", 0.25, 0.5, 0.1691], ["Si", 0.5, 0.25, 0.1691], ["Si", 0.75, 0.0, 0.1691], ["Si", 0.5, 0.75, 0.1691], ["Si", 0.75, 0.5, 0.1691], ["Si", 0.125, 0.125, 0.1268], ["Si", 0.375, 0.375, 0.1268], ["Si", 0.125, 0.625, 0.1268], ["Si", 0.375, 0.875, 0.1268], ["Si", 0.625, 0.125, 0.1268], ["Si", 0.875, 0.375, 0.1268], ["Si", 0.625, 0.625, 0.1268], ["Si", 0.875, 0.875, 0.1268], ["Si", 0.9976, 0.0007, 0.0843], ["Si", 0.2508, 0.2505, 0.0848], ["Si", 0.0018, 0.4974, 0.0838], ["Si", 0.2506, 0.7478, 0.0829], ["Si", 0.5057, 0.9949, 0.0875], ["Si", 0.7489, 0.2483, 0.0844], ["Si", 0.4996, 0.4994, 0.0818], ["Si", 0.7482, 0.7485, 0.0843], ["Si", 0.1288, 0.3705, 0.0399], ["Si", 0.3806, 0.1195, 0.0483], ["Si", 0.1187, 0.8748, 0.0417], ["Si", 0.3788, 0.627, 0.0366], ["Si", 0.6207, 0.3657, 0.0402], ["Si", 0.8699, 0.1201, 0.0415], ["Si", 0.6264, 0.8763, 0.0425], ["Si", 0.8623, 0.6141, 0.0425], ["Si", 0.9779, 0.2632, 0.0019], ["Si", 0.2713, 0.9858, 0.0068], ["Si", 0.0045, 0.7254, 0.0051], ["Si", 0.2282, 0.5197, 0.9971], ["Si", 0.5172, 0.2107, 0.0018], ["Si", 0.73, 0.0125, 0.9974], ["Si", 0.4798, 0.7878, 0.9987], ["Si", 0.766, 0.4634, 0.9979], ["Hf", 0.888, 0.873, 0.9112], ["Si", 0.1644, 0.4197, 0.4839], ["O", 0.4407, 0.8291, 0.8565], ["O", 0.731, 0.3837, 0.5984], ["O", 0.7543, 0.668, 0.7658], ["O", 0.2319, 0.0684, 0.9654], ["Si", 0.5278, 0.8927, 0.6725], ["Hf", 0.6081, 0.254, 0.6737], ["O", 0.7881, 0.7526, 0.5787], ["Hf", 0.0609, 0.6021, 0.9235], ["Hf", 0.3455, 0.1692, 0.9132], ["O", 0.9295, 0.5021, 0.9032], ["Si", 0.2278, 0.6251, 0.6087], ["Hf", 0.4134, 0.3842, 0.5098], ["O", 0.6555, 0.1997, 0.5458], ["O", 0.504, 0.7543, 0.6895], ["O", 0.7388, 0.139, 0.6525], ["O", 0.977, 0.9714, 0.4621], ["O", 0.9061, 0.2624, 0.7399], ["Si", 0.5656, 0.3886, 0.8215], ["O", 0.6789, 0.1742, 0.7361], ["O", 0.1274, 0.6373, 0.6506], ["Si", 0.6383, 0.6307, 0.7934], ["Si", 0.8794, 0.9032, 0.4922], ["Hf", 0.9666, 0.7627, 0.5869], ["O", 0.4398, 0.9274, 0.6331], ["O", 0.2392, 0.5067, 0.9451], ["O", 0.6342, 0.6363, 0.438], ["Hf", 0.5852, 0.7513, 0.8951], ["O", 0.4959, 0.0298, 0.4736], ["Si", 0.1957, 0.0605, 0.7639], ["Si", 0.5173, 0.9625, 0.8524], ["O", 0.0228, 0.7414, 0.8829], ["O", 0.2001, 0.8173, 0.8335], ["O", 0.8771, 0.3748, 0.4363], ["O", 0.9735, 0.833, 0.5251], ["O", 0.5387, 0.2558, 0.8014], ["O", 0.8815, 0.3708, 0.9877], ["O", 0.0817, 0.0528, 0.7965], ["Hf", 0.3498, 0.5011, 0.8883], ["O", 0.3454, 0.3271, 0.8884], ["Si", 0.0107, 0.2527, 0.5428], ["O", 0.1895, 0.5958, 0.8715], ["O", 0.0096, 0.09, 0.6413], ["O", 0.4002, 0.4972, 0.7075], ["O", 0.259, 0.3405, 0.4531], ["Hf", 0.9345, 0.7046, 0.7631], ["Hf", 0.5061, 0.1213, 0.7601], ["O", 0.147, 0.1394, 0.7225], ["O", 0.7824, 0.9507, 0.9555], ["O", 0.9335, 0.5726, 0.6092], ["O", 0.171, 0.1367, 0.8962], ["Hf", 0.0637, 0.4401, 0.6281], ["O", 0.7646, 0.7145, 0.9067], ["O", 0.9227, 0.9699, 0.8593], ["O", 0.5586, 0.8002, 0.5785], ["Hf", 0.1883, 0.8442, 0.5273], ["O", 0.8841, 0.9711, 0.5933], ["O", 0.0923, 0.3119, 0.5071], ["O", 0.365, 0.6502, 0.6256], ["O", 0.1429, 0.6869, 0.5717], ["O", 0.6028, 0.483, 0.7819], ["O", 0.0155, 0.3327, 0.5841], ["O", 0.6538, 0.6352, 0.6322], ["O", 0.4524, 0.2359, 0.7085], ["Si", 0.023, 0.0297, 0.5943], ["O", 0.6724, 0.8727, 0.6467], ["O", 0.884, 0.0501, 0.7118], ["O", 0.6246, 0.1155, 0.9858], ["O", 0.5015, 0.9807, 0.8018], ["Hf", 0.9985, 0.2183, 0.6894], ["O", 0.7087, 0.4974, 0.9528], ["O", 0.107, 0.9093, 0.5886], ["O", 0.3159, 0.1547, 0.7696], ["Hf", 0.3865, 0.5284, 0.7695], ["O", 0.1076, 0.6161, 0.9905], ["O", 0.2228, 0.4783, 0.6023], ["O", 0.2659, 0.9312, 0.7585], ["O", 0.2698, 0.9939, 0.5076], ["O", 0.5419, 0.7737, 0.9537], ["Hf", 0.8312, 0.9905, 0.6537], ["O", 0.062, 0.1188, 0.5571], ["Si", 0.7567, 0.1581, 0.5114], ["Si", 0.4434, 0.8935, 0.5831], ["Hf", 0.7503, 0.5266, 0.8942], ["Hf", 0.49, 0.5906, 0.6651], ["O", 0.4645, 0.0163, 0.556], ["Hf", 0.2777, 0.2899, 0.7208], ["Si", 0.947, 0.9935, 0.8109], ["O", 0.8772, 0.2345, 0.5238], ["O", 0.3782, 0.8695, 0.4315], ["Si", 0.1136, 0.7036, 0.8438], ["O", 0.1452, 0.3343, 0.6769], ["O", 0.6332, 0.4369, 0.6758], ["O", 0.4503, 0.0697, 0.8778], ["O", 0.4315, 0.4634, 0.8298], ["O", 0.0693, 0.5078, 0.4592], ["O", 0.3871, 0.2083, 0.5136], ["O", 0.3656, 0.8828, 0.9887], ["Si", 0.8215, 0.1428, 0.7477], ["O", 0.665, 0.64, 0.8428], ["O", 0.0586, 0.7553, 0.7207], ["Si", 0.4021, 0.062, 0.5125], ["O", 0.9047, 0.6022, 0.6918], ["O", 0.5261, 0.4066, 0.5559], ["O", 0.2087, 0.7546, 0.4733], ["O", 0.6456, 0.9205, 0.8724], ["O", 0.2584, 0.3987, 0.7655], ["O", 0.7879, 0.0105, 0.5103], ["Si", 0.102, 0.0894, 0.9371], ["Si", 0.6154, 0.3084, 0.5788], ["O", 0.5068, 0.6954, 0.7815], ["O", 0.4346, 0.2432, 0.9618], ["O", 0.5332, 0.9941, 0.708], ["O", 0.7179, 0.2061, 0.465], ["O", 0.2756, 0.659, 0.7797], ["O", 0.6631, 0.3958, 0.8589], ["O", 0.0279, 0.9651, 0.9373], ["O", 0.5004, 0.5841, 0.9019], ["O", 0.5034, 0.4519, 0.4637], ["O", 0.0297, 0.2027, 0.9591], ["O", 0.8381, 0.0856, 0.7933], ["O", 0.3313, 0.8194, 0.5635], ["O", 0.9276, 0.8662, 0.7858], ["O", 0.9613, 0.7389, 0.9563], ["Hf", 0.7903, 0.4944, 0.6428], ["O", 0.9471, 0.8087, 0.6494], ["Si", 0.6714, 0.764, 0.607], ["O", 0.1269, 0.1363, 0.4333], ["Si", 0.0109, 0.6997, 0.6779], ["O", 0.2623, 0.4863, 0.5135], ["O", 0.798, 0.8028, 0.4666], ["Hf", 0.3492, 0.815, 0.7974], ["O", 0.0301, 0.6369, 0.809], ["O", 0.9112, 0.3613, 0.6606], ["O", 0.5378, 0.2521, 0.6181]]}, "definitions": "The barrier for holes is the channel's valence edge less the insulator's, and that for electrons is the insulator's conduction edge less the channel's. By our own rule, the glass's valence edge passes over one filled level for every 20 anions, which in oxides usually puts it 0.2 to 0.7 eV under the highest, and with nitrogen can put it further. Its conduction edge passes over up to as many empty levels that are spread over fewer than ten atoms.", "run_times": ["r²SCAN and HSE06 on the channel's crystal in our DFT code (8 atoms): 26 s on 16 vCPUs (Intel Xeon).", "melt, quench and vibrations of the glass with PET-MAD, 6 runs (108 atoms): 848 to 2,033 s each on 4 vCPUs (AMD EPYC, Intel Xeon).", "r²SCAN relaxation of the glass in our DFT code, 6 runs (108 atoms): 125 to 521 s each on 16 vCPUs (AMD EPYC, Intel Xeon).", "levels of the glass in our DFT code, once with HSE06 and twice with dielectric-dependent PBE0, 6 runs (108 atoms): 339 to 556 s each on 16 vCPUs (AMD EPYC).", "melt and quench of the insulator on the channel with PET-MAD, 10 runs (224 atoms): 469 to 1,367 s each on 16 vCPUs (AMD EPYC, Intel Xeon).", "r²SCAN relaxation of the stack in our DFT code, 10 runs (224 atoms): 156 to 368 s each on 16 vCPUs (AMD EPYC, Intel Xeon)."]}